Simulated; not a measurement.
{"formula": "FeCrSe4", "space_group": "C2/m", "property": "Bader charges", "method": {"name": "r²SCAN+rVV10, with Bader's analysis of the density", "program": "our DFT code", "known_error": "In our tests on over 100 crystals, our DFT code's and VASP's mean charges of an element differed by 0.01 e in the median, and by about 0.3 e at most, in perchlorates, where our DFT code's match a calculation with all the electrons."}, "notes": ["Sites are numbered by element in the order of the structure's list, and are given only where an element's atoms differ by 0.05 e or more.", "A Bader charge is not an oxidation state: in a salt it's usually smaller, and in an alloy it also counts how the atoms share the space.", "Our own script averages the atoms' charges, and gives any maximum of the density on a bond between two like atoms of a non-metal or metalloid to those atoms.", "Electrons between the atoms, as in an electride, count as an atom's unless the density has a maximum there.", "The remaining notes are on the crystal's structure and ground state.", "Without a U, r²SCAN+rVV10 can turn an insulating sulfide or selenide with moments into a metal, as r²SCAN did GaV₄S₈ in our tests, though most such metals had no gap in HSE06 either.", "r²SCAN+rVV10 can give a metal moments that are too large, or that the real one lacks, and can choose the wrong order."], "structure": {"cell": {"a": 11.394, "b": 7.092, "c": 8.145, "beta": 133.09}, "sites": [["Fe", "4i", 0.2367, 0, 0.4822], ["Cr", "4g", 0, 0.246, 0], ["Se", "4i", 0.0494, 0, 0.8339], ["Se", "4i", 0.468, 0, 0.1778], ["Se", "8j", 0.2087, 0.2493, 0.6594]], "relaxed_in": "r²SCAN+rVV10", "starting_structure": "a calculated one from the Alexandria database"}, "values": {"mean_charges_e": {"Fe": 0.89, "Cr": 1.21, "Se": -0.53}, "charges_of_unlike_sites_e": {"Se1": -0.6, "Se2": -0.56, "Se3": -0.47}, "mean_basin_volumes_Å3": {"Fe": 10.2, "Cr": 10.1, "Se": 25.0}}, "ground_state": {"method": "r²SCAN+rVV10", "program": "our DFT code", "energy_above_hull_meV_per_atom": 46, "magnetic_order": "antiferromagnetic"}, "notes_on_the_results": {"notes": ["The remaining notes are on the crystal's structure and ground state.", "The crystal's relaxation began in space group P2/m with 6 atoms in the primitive cell, and didn't keep that symmetry."]}, "run_times": {"this_property": ["Our DFT code, r²SCAN+rVV10 single point with Bader charges (24 atoms, 180 k-points, spin-polarised): 1.7 min on 16 vCPUs (AMD EPYC)."]}}